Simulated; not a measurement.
{"formula": "Cs2CaMnCl6", "space_group": "Fm-3m", "property": "magnetic ground state among collinear orders", "method": {"name": "r²SCAN+U+rVV10 (U = 1.7 eV on Mn)", "program": "dft", "known_error": "On oxides and halides with a U in our tests, it told rightly whether a magnet has a net moment or is an antiferromagnet in 158 of 184, missed measured ordered moments by 0.3 μB on average, and gave an order to 10 of 11 that really have none. Its competing phases and elements may have used any of our builds. Put on one zero, their energies agreed within 0.13 meV per atom in nine of ten, but about one magnetic run in fifty ended in another state."}, "notes": ["The moments are spins alone, and a site's is that within a sphere whose radius is about 0.4 of its atom's shortest bond.", "In our tests on five chlorides and bromides, the gap in r²SCAN with a U was up to 1.5 eV too narrow."], "caution": "Some of these results are doubtful; see the notes after them.", "structure": {"cell": {"a": 10.443}, "sites": [["Cs", "8c", 0.25, 0.25, 0.25], ["Ca", "4a", 0, 0, 0], ["Mn", "4b", 0.5, 0.5, 0.5], ["Cl", "24e", 0.2577, 0, 0]], "relaxed_in": "r²SCAN+U+rVV10 (U = 1.7 eV on Mn)", "starting_structure": "a calculated one from the Alexandria database"}, "values": {"magnetic_order": "antiferromagnetic", "kind_of_order_is_decided_in_this_method": true, "net_moment_μB_per_formula_unit": 0.0, "site_moments_μB": {"Mn": [4.49, -4.49]}, "list_of_orders": [{"order": "the ground state's order (spins opposed in half of the Mn–Mn pairs at 7.38 Å)", "energy_meV_per_magnetic_atom": -1.0}, {"order": "spins opposed in 2/3 of the Mn–Mn pairs at 7.38 Å", "energy_meV_per_magnetic_atom": -0.3}, {"order": "parallel spins", "energy_meV_per_magnetic_atom": 0}]}, "ground_state": {"method": "r²SCAN+U+rVV10", "program": "dft", "energy_above_hull_meV_per_atom": 0}, "notes_on_the_results": {"notes": ["By their coarse meshes of k-points, the list's energies can be several meV off.", "Spins are opposed in half of the Mn–Mn pairs at 7.38 Å and in all at 10.44 Å. The spins form alternating (111) layers, 6.0 Å apart. With its spins parallel, the net moment is 5.00 μB per formula unit, which counts the spin outside the spheres too. The spins lie 7.4 Å or more apart and hardly couple, so they would be paramagnetic at all but the lowest temperatures.", "This is the lowest state found from three collinear starts. The list's distances and energies, per Mn, are from rougher runs with fewer k-points, on the structure relaxed from parallel spins. With the full k-points, and relaxed only where that promised a gain, this state lies 0.5 meV per Mn below parallel spins. Relaxing this order promised next to no gain, so its structure is the one to which the parallel start relaxed."]}}